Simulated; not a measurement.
{"formula": "Co2SiO4", "space_group": "Pnma", "property": "the elastic constants, and the bulk, shear and Young's moduli", "method": {"name": "small strains, starting from the crystal as relaxed in rev-vdW-DF2", "program": "VASP 6.6.1", "run_in": "rev-vdW-DF2", "as_run": ["VASP strained the relaxed crystal, in rev-vdW-DF2."], "in_general": "The cell is strained slightly along each independent direction, its atoms are relaxed, and the elastic constants are read from the stresses, in the ground state's own method and magnetic order. The moduli are Hill's means for a dense polycrystal at 0 K. They say how a perfect crystal gives at first, and nothing of when it yields or breaks. Our DFT code, VASP or ABINIT gives the forces and stresses, and our own scripts fit the constants to them. Outside our DFT code they also relax the atoms, and they correct VASP's stress for its cutoff.", "caveats": ["The ground state's runs didn't search the filling of the open d or f shell, so a state of lower energy, perhaps with a gap, may have been missed."]}, "notes": ["VASP strained the relaxed crystal, in rev-vdW-DF2."], "structure": {"cell": {"a": 10.037, "b": 5.913, "c": 4.851}, "sites": [["Co", "4a", 0, 0, 0], ["Co", "4c", 0.2306, 0.25, 0.4932], ["Si", "4c", 0.4068, 0.25, 0.9274], ["O", "4c", 0.0593, 0.25, 0.7122], ["O", "4c", 0.4077, 0.25, 0.2651], ["O", "8d", 0.1634, 0.5278, 0.2784]], "relaxed_in": "rev-vdW-DF2", "starting_structure": "a measured one from the Crystallography Open Database"}, "values": {"bulk_modulus_in_GPa": null, "shear_modulus_in_GPa": null, "Young's_modulus_in_GPa": null}, "notes_on_the_results": {"notes": ["Stiffness: no result. A strained cell's calculation didn't finish."]}, "run_times": {"this_calculation": ["The learned potential PET-OMat, finite-difference Hessian to precondition DFT's relaxation, 4 runs (28 atoms): 13 to 15 s each on 4 vCPUs (AMD EPYC), summing to 56 s.", "VASP, rev-vdW-DF2 relaxation in a fixed cell for the elastic constants, 3 runs (28 atoms, 720 k-points, spin-polarised): from 5.6 h (6 steps) to 9.0 h (7 steps) on 32 vCPUs (Intel Xeon), summing to 20 h.", "VASP, rev-vdW-DF2 relaxation in a fixed cell for the elastic constants, unfinished (28 atoms, 720 k-points, spin-polarised): 10 h on 32 vCPUs (AMD EPYC).", "Together these used 971 vCPU-hours."]}}